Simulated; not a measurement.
{"formula": "AlCrF6", "space_group": "P-31c", "property": "refractive index and optical absorption", "method": {"name": "r²SCAN+U by independent particles, moved to HSE06's gap, without excitons, local fields, phonons or spin–orbit coupling", "program": "dft", "known_error": "We have no test on magnets, and in our tests on 54 other crystals with direct gaps over 1.2 eV, it missed the refractive index measured below the gap by 3% on average."}, "notes": ["In a magnet one shift for all transitions is crude, and those within an ion's own shell, which colour many such crystals, are missing.", "The onsets share the error of HSE06's gap. In our tests on 44 magnetic insulators of 3d metals, HSE06 missed the measured gap, mostly an edge of absorption, by 0.7 eV on average, and was usually too wide.", "The remaining notes are on the crystal's structure and ground state.", "In our tests on five chlorides and bromides, the gap in r²SCAN with a U was up to 1.5 eV too narrow. We have tested no fluoride, whose gap may be several eV too narrow.", "r²SCAN+U can choose the wrong magnetic order, or give one to a crystal that really has none."], "caution": "The crystal's structure or ground state is in some doubt; see the notes after the results.", "structure": {"cell": {"a": 4.729, "c": 8.723}, "sites": [["Al", "2c", "1/3", "2/3", 0.25], ["Cr", "2b", 0, 0, 0], ["F", "12i", 0.0354, 0.3463, 0.1279]], "relaxed_in": "r²SCAN+U (U = 1 eV on Cr)", "starting_structure": "a calculated one from the Alexandria database"}, "values": {"refractive_index_at_long_wavelengths": 1.5, "electronic_permittivity": 2.25, "refractive_index_at_589_nm": 1.51, "birefringence_at_long_wavelengths": 0.004, "birefringence_at_589_nm": 0.004, "abbe_number": 78, "onset_of_direct_absorption_at_1_per_μm_eV": 6.0, "onset_above_band_gap_eV": 0.07, "onset_of_direct_absorption_at_10_per_μm_eV": 8.05, "direct_absorption_at_589_nm_per_μm": 0, "efficiency_of_an_ideal_solar_cell_0.5_μm_thick_by_direct_absorption_percent": 0.0}, "ground_state": {"method": "r²SCAN+U", "program": "dft", "energy_above_hull_meV_per_atom": 26, "magnetic_order": "antiferromagnetic", "kind_of_order_is_decided_in_this_method": false}, "notes_on_the_results": {"notes": ["Every transition is moved up by 1.79 eV, which makes the least direct gap 5.94 eV, as in HSE06. That is also its band gap, to within 0.02 eV.", "The transition across r²SCAN+U's least direct gap, at M, is forbidden or nearly so: its Kane energy 2|p|²/m is under 0.01 eV. No transition at that point up to 3.0 eV higher has a mean Kane energy of 1 eV.", "Some polarisation reaches 1 per μm at 5.99 eV, and each has done so by 6.89 eV. But they don't all reach it at once until 7.87 eV. By axis, it is first reached at 5.99 eV across c and 6.88 eV along c.", "Up to 13 eV, the mean ε₂, smoothed by 0.1 eV, has peaks of 2.3 at 8.9 eV, 2.7 at 10.1 eV, 1.6 at 11.6 eV and 1.1 at 12.6 eV.", "The remaining notes are on the crystal's structure and ground state.", "Another structure of this formula, one from Alexandria in space group R-3, lies 20 meV per atom below the crystal.", "The magnetic order is undecided, since the lowest states are too close to rank with confidence.", "The gap depends on the order: in r²SCAN+U and on the same k-points, another state, with a net moment of 3.0 μB per formula unit, has a gap that is 0.31 eV narrower."]}, "run_times": {"this_property": ["HSE06 single point with band energies (16 atoms, 48 k-points, bands at 2 k-points, spin-polarised): 36 s on 16 vCPUs (AMD EPYC).", "r²SCAN+U single point with independent-particle optics (16 atoms, 320 k-points, 110 bands, k·p interpolation between the k-points, spin-polarised): 34 s on 16 vCPUs (AMD EPYC).", "r²SCAN+U single point with independent-particle optics (16 atoms, 320 k-points, 1 k-point for the optics, 36 empty bands, spin-polarised): 20 s on 16 vCPUs (AMD EPYC).", "Together these used 24 vCPU-minutes."]}}